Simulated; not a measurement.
{"formula": "Ba3O", "space_group": "Cmme", "property": "magnetic ground state among collinear orders", "method": {"name": "r²SCAN+rVV10", "program": "dft", "known_error": "On metals with no moment on V to Ni or in an f shell in our tests, it told rightly whether a magnet has a net moment or is an antiferromagnet in 4 of 7, gave moments to 7 of 18 that have no magnetic order, and made weak magnets' moments several times too large. Its competing phases and elements may have used one too. Put on one zero, their energies agreed within 0.13 meV per atom in nine of ten, but about one magnetic run in fifty ended in another state."}, "notes": ["The moments are spins alone, and a site's is that within a sphere whose radius is about 0.4 of its atom's shortest bond.", "A label such as Ba1 counts that element's sites, in the structure's order.", "The polarisation is averaged over about 0.1 eV.", "r²SCAN+rVV10 can give a metal moments that are too large, or that the real one lacks, and can choose the wrong order."], "caution": "Some of these results are doubtful; see the notes after them.", "structure": {"cell": {"a": 6.363, "b": 20.355, "c": 6.657}, "sites": [["Ba", "4g", 0, 0.25, 0.2515], ["Ba", "8m", 0, 0.067, 0.7995], ["O", "4a", 0.25, 0, 0]], "relaxed_in": "r²SCAN+rVV10", "starting_structure": "a calculated one, made by putting other elements into a structure from the Materials Project or the Crystallography Open Database and relaxing it with the learned potential PET-OMat"}, "values": {"magnetic_order": "ferromagnetic", "kind_of_order_is_decided_in_this_method": false, "net_moment_μB_per_formula_unit": 0.47, "magnetisation_T": 0.026, "site_moments_μB": {"Ba1": 0.14}, "spin_polarisation_at_fermi_level_percent": 41}, "ground_state": {"method": "r²SCAN+rVV10", "program": "dft", "energy_above_hull_meV_per_atom": 37}, "notes_on_the_results": {"notes": ["By their coarse meshes of k-points, the list's energies can be several meV off.", "The magnetic order is undecided, since a rougher run with opposed spins, which are slight within the atomic spheres, ended near or below parallel spins and wasn't followed up. The values are for the lowest of the other states.", "This is the lowest state, but for one that is told of below, found from 11 collinear starts. The list's distances and energies, per magnetic atom, are from rougher runs with fewer k-points, on the structure relaxed from parallel spins. With the two compared states relaxed and with the full k-points, the best other state lies 138 meV per magnetic atom higher. Most of the moment lies outside the spheres of the atoms that count as magnetic, so these energies aren't couplings between those atoms' spins. An order that turns over less often, as with two layers up and two down, lies closer to parallel spins, at +49 meV per magnetic atom with the full k-points, but isn't counted as the best other state. One rougher run, whose opposed spins are slight within the atomic spheres, ended 59 meV per magnetic atom below parallel spins, and isn't counted among the other states. So their lead may be smaller. The atoms that count as magnetic here are 1/3 of the Ba."]}}